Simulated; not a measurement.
{"formula": "HgGa4P4Se", "space_group": "R3m", "property": "point defect", "of": {"defect": "Se vacancy"}, "method": {"name": "HSE06 supercell at one k-point, with the atoms held where r²SCAN left them after a search in PBEsol, and corrected for its size", "program": "VASP 6.6.1, with our DFT code for the band gap and the permittivities, and pydefect 0.10.1 for the correction", "known_error": "Seven anion vacancies' levels were 0.5 eV from measured ones on average."}, "notes": ["Charges from +2 to −2 were calculated, in a supercell of 70 atoms whose images lie 10.3 Å apart. There, at one mean-value k-point, away from Γ, VASP relaxed 14 defect structures with PBEsol, and then, with r²SCAN, the best at each charge that the defect held. A relaxation stops, often at its first step in the second functional, once it is predicted to gain under 4 meV more in the first or 8 meV in the second, and that gain is counted. One that runs out of steps may have up to 50 meV left. The size correction (after Kumagai and Oba) uses a static permittivity of 12.9 to 14.5 by axis.", "Only the nearest neighbours are listed, so longer bonds may be left out.", "The remaining notes are on the crystal's structure and ground state.", "With spin–orbit coupling a gap in r²SCAN is usually too narrow, so it needn't be nearer the real one than the gap without."], "caution": "Some of these results are doubtful; see the notes after them.", "structure": {"cell": {"a": 3.904, "c": 49.27}, "sites": [["Hg", "3a", 0, 0, 0], ["Ga", "3a", 0, 0, 0.1919], ["Ga", "3a", 0, 0, 0.398], ["Ga", "3a", 0, 0, 0.5885], ["Ga", "3a", 0, 0, 0.795], ["P", "3a", 0, 0, 0.0494], ["P", "3a", 0, 0, 0.2399], ["P", "3a", 0, 0, 0.4461], ["P", "3a", 0, 0, 0.843], ["Se", "3a", 0, 0, 0.6374]], "relaxed_in": "r²SCAN", "starting_structure": "a calculated one, made by putting other elements into a structure from the Materials Project or the Crystallography Open Database and relaxing it with the learned potential PET-OMat"}, "values": {"host_band_gap_eV": 1.63, "stable_charges": [2, 0, -2], "further_charges_may_be_stable": true, "transition_levels": [{"charges": "+2/0", "above_valence_band_eV": 0.14, "below_conduction_band_eV": 1.5}, {"charges": "0/-2", "above_valence_band_eV": 1.03, "below_conduction_band_eV": 0.61}]}, "ground_state": {"method": "r²SCAN", "program": "our DFT code", "energy_above_hull_meV_per_atom": 29, "magnetic_order": "none"}, "notes_on_the_results": {"notes": ["VASP then ran HSE06 on six of the defect's structures and on the perfect cell, with the atoms held. Those are the states that were stable in r²SCAN or might become so, and the hybrid hasn't tested any other charge. The valence-band top is the perfect cell's highest level, moved by r²SCAN's step from its k-point to the true top, and the gap of 1.6 eV is HSE06's by our DFT code. These values leave out spin–orbit coupling, which narrows the ground state's gap by 0.11 eV.", "As the Fermi level rises through the gap, the defect's charge goes from +2 to 0, then −2. (+2/0) lies 0.14 eV above the valence-band top and 1.50 eV below the conduction-band bottom. It takes more than one electron at once (negative U), and there the charge +1 lies 0.33 eV higher. (0/−2) lies 1.03 eV above the valence-band top and 0.61 eV below the conduction-band bottom. It takes more than one electron at once, but there the charge −1 lies 0.10 eV higher, so near that a negative U isn't shown.", "Counting from the valence-band top, the study from r²SCAN's energies, in the same gap, has (+2/0) at 0.04 eV; (0/−2) at 0.88 eV.", "At a charge of +2, its nearest Ga (at first 2.41 Å away) moves about 0.45 Å outwards, and its 3 nearest Hg (at first 2.68 Å away) move about 0.2 Å outwards. At a charge of 0, its nearest Ga (at first 2.41 Å away) moves about 0.3 Å outwards, and its 3 nearest Hg (at first 2.68 Å away) move about 0.6 Å inwards. At a charge of −2, one Hg atom nearby moves 2.0 Å towards the site, and then has 1 Ga at 2.50 Å, 2 Se at 2.84 Å and 2 Hg at 2.87 Å.", "That near the valence-band top, and at so high a charge, (+2/0) may not lie in the gap at all, given the error of the correction for the cell's size.", "The remaining notes are on the crystal's structure and ground state.", "Without spin–orbit coupling, a narrow gap in r²SCAN of a compound of Sb, Te, Hg or Tl can be too wide as well as too narrow."]}, "run_times": {"this_property": ["Our DFT code, r²SCAN single point (10 atoms, 49 k-points): 11 s on 4 vCPUs (AMD EPYC).", "Our DFT code, HSE06 single point with band energies (10 atoms, 100 k-points, bands at 2 k-points): 40 min on 16 vCPUs (AMD EPYC).", "Our DFT code, r²SCAN single point with band energies (10 atoms, 121 k-points, bands at 4 k-points): 13 s on 4 vCPUs (AMD EPYC).", "Our DFT code, r²SCAN DFPT Γ-point phonons, permittivity and Born charges with their ground state (10 atoms, 128 k-points, 1,024-point k-mesh for the density and further k-points of its own for the field's response): 2.3 min on 16 vCPUs (AMD EPYC).", "pydefect, finite-size charge corrections, 22 runs: 2 to 6 s each on 4 vCPUs (AMD EPYC), summing to 64 s.", "Its runs, timed or not, include those on the perfect crystal, and the semilocal search for the defect's structures."]}}